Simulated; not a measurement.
{"formula": "NaFe3O5", "space_group": "Pnnm", "property": "effective masses", "method": {"name": "r²SCAN+U without spin–orbit coupling or phonons, as the bare bands' conductivity masses, averaged over each edge's carriers at 300 K", "program": "The DFT code and BoltzTraP2 26.3.1"}, "notes": ["A carrier's mass is the harmonic mean over directions.", "The distance to the next band is the least at one k-point, among the states within 0.1 eV of the edge.", "The moments are held in their order, which a real crystal may have lost at 300 K. Another order, even of nearly the same energy, can halve or double a heavy mass.", "Values are capped at 50 mₑ. A heavier mass is only rough, and the interpolation's noise can make it far too light.", "These masses can depend strongly on the U, and with the same U two codes differed by a quarter in one of our tests. Real carriers in such a crystal may hop as small polarons, which are left out.", "Coordinates of k are in the reciprocal axes of the conventional cell.", "The remaining notes are on the crystal's structure and ground state.", "In our tests on oxides, the gap in r²SCAN with a U missed measured ones by 0.5 eV on average, and was about as often too wide as too narrow.", "r²SCAN+U can choose the wrong magnetic order, or give one to a crystal that really has none."], "caution": "Some of these results are doubtful; see the notes after them.", "values": {"electron_mass_mₑ": 3.6, "electron_masses_by_direction_mₑ": {"along c": 1.2, "along a": "over 50", "along b": "over 50"}, "electron_density_of_states_mass_mₑ": 14, "effective_density_of_conduction_states_at_300_K_per_cm3": 1.3e+21, "conduction_bottom_at": "near k = (0, 0.5, 0.33)", "distance_to_the_next_conduction_band_of_its_spin_eV": 0.0, "hole_mass_mₑ": 1.3, "hole_masses_by_direction_mₑ": {"along c": 0.59, "along a": 1.6, "along b": "over 50"}, "hole_density_of_states_mass_mₑ": 2.2, "effective_density_of_valence_states_at_300_K_per_cm3": 8.1e+19, "valence_top_at": "zone-boundary point k = (0, 0.5, 0)", "distance_to_the_next_valence_band_of_its_spin_eV": 0.24}, "structure": {"cell": {"a": 10.299, "b": 12.552, "c": 3.015}, "sites": [["Na", "4g", 0.0205, 0.2381, 0], ["Fe", "2a", 0, 0, 0], ["Fe", "2d", 0, 0.5, 0.5], ["Fe", "4g", 0.2213, 0.6194, 0], ["Fe", "4g", 0.2612, 0.3628, 0], ["O", "4g", 0.1269, 0.4632, 0], ["O", "4g", 0.1641, 0.0797, 0], ["O", "4g", 0.2748, 0.7739, 0], ["O", "4g", 0.4118, 0.141, 0], ["O", "4g", 0.4328, 0.4029, 0]], "relaxed_in": "r²SCAN+U (U = 2.5 eV on Fe)", "starting_structure": "a calculated one from the Materials Project"}, "ground_state": {"method": "r²SCAN+U", "program": "dft", "energy_above_hull_meV_per_atom": 17, "magnetic_order": "antiferromagnetic"}, "notes_on_the_results": {"notes": ["Electrons, whose edge lies at a point near k = (0, 0.5, 0.33): 1.22 mₑ along c, 330 along a and 470 along b, with a harmonic mean of 3.65. Their density-of-states mass, with all bands and valleys, is 13.6 mₑ. At the edge's own wavevector, the next band of its spin lies 0.02 eV higher. Among the states within 0.1 eV of the edge, that vertical distance falls to zero.", "Holes, whose edge lies at the zone-boundary point k = (0, 0.5, 0): 0.59 mₑ along c, 1.63 along a and over 100000 along b, with a harmonic mean of 1.29. Their density-of-states mass, with all bands and valleys, is 2.19 mₑ. At the edge's own wavevector, the next band of its spin lies 0.42 eV lower. Among the states within 0.1 eV of the edge, that vertical distance falls to about 0.24 eV.", "The gap of these bands, 1.32 eV, is well under HSE06's, 2.33, but HSE06 can overstate the gaps of such compounds, so either may be the nearer.", "The remaining notes are on the crystal's structure and ground state.", "The crystal's relaxation moved far from the starting structure."], "on_the_method": {"known_error": "We have no test on magnets or on bands as narrow as its electrons', whose masses depend strongly on the functional and the U, and whose real carriers often hop as small polarons."}}, "run_times": {"this_property": ["r²SCAN+U single point with band energies, 6 runs (36 atoms, 108 k-points, spin-polarised): from 30 s (bands at 1 k-point) to 3.4 min (bands at 320 k-points) on 16 vCPUs (AMD EPYC), summing to 12 min.", "BoltzTraP2, band interpolation and Boltzmann transport (36 atoms, 12 bands, 552 irreducible k-points): 6 s on 4 vCPUs (AMD EPYC).", "Together these used 3.1 vCPU-hours."]}}